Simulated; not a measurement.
{"formula": "ZnTiO3", "space_group": "R3c", "property": "elastic stiffness", "method": {"name": "r²SCAN, from the stresses under strains of about 1% with the atoms relaxed, at 0 K", "program": "dft", "known_error": "In our tests of r²SCAN on semiconductors and insulators without moments, the bulk modulus was typically 6% from the measured one (167 crystals), and the shear modulus 4%, mostly too high (57)."}, "notes": ["The constants are the independent ones, in Voigt's notation, with x along a and y in the plane of a and b.", "The first three moduli are a polycrystal's, as Hill's means of Reuss's and Voigt's bounds, and they give the sound speeds and the Debye temperature. The hydrostatic bulk modulus is a single crystal's, in the limit of zero pressure. The minimum conductivity is Cahill's estimate of what vibrations alone would carry in the same solid fully disordered, at high temperature, and isn't the crystal's.", "An elastically stable crystal can still have unstable vibrations.", "The remaining notes are on the crystal's structure and ground state.", "A real form can lie above another if it is made at high pressure or temperature. DFT can also misrank two forms, as r²SCAN puts rutile above anatase, and hcp Co above bcc.", "In a wide-gap oxide of Ti, V, Nb, Ta, Mo or W, the gap in r²SCAN is typically 0 to 15% below the measured edge of absorption, by our tests."], "structure": {"cell": {"a": 5.084, "c": 13.745}, "sites": [["Zn", "6a", 0, 0, 0], ["Ti", "6a", 0, 0, 0.2206], ["O", "18b", 0.0431, 0.3434, 0.2833]], "relaxed_in": "r²SCAN", "starting_structure": "a calculated one from the Materials Project"}, "values": {"bulk_modulus_GPa": 195, "shear_modulus_GPa": 78.6, "young_modulus_GPa": 208, "poisson_ratio": 0.32, "elastically_stable": true, "elastic_constants_GPa": {"C11": 341, "C12": 171, "C13": 122, "C33": 270, "C44": 68.9, "C14": 11.9}, "density_g_per_cm3": 5.22, "hydrostatic_bulk_modulus_GPa": 192, "bulk_modulus_bounds_GPa": [192, 198], "shear_modulus_bounds_GPa": [77.1, 80.2], "universal_anisotropy_index": 0.24, "bulk_over_shear_modulus": 2.48, "young_moduli_along_x_y_z_GPa": [234, 234, 211], "linear_compressibilities_along_x_y_z_per_TPa": [1.36, 1.36, 2.47], "longitudinal_sound_speed_km_per_s": 7.58, "transverse_sound_speed_km_per_s": 3.88, "mean_sound_speed_km_per_s": 4.35, "debye_temperature_K": 596, "minimum_lattice_thermal_conductivity_W_per_m_K": 1.8}, "measured": ["Measured on ZnTiO3 (R-3): density 5.12 g/cm³ (298 K).", "Measured on ZnTiO3 (R-3): density 5.16 g/cm³."], "ground_state": {"method": "r²SCAN", "program": "dft", "energy_above_hull_meV_per_atom": 35, "magnetic_order": "none"}, "notes_on_the_results": {"notes": ["The remaining notes are on the crystal's structure and ground state.", "Another structure of this formula, one from the Materials Project in space group R-3, lies 26 meV per atom below the crystal."]}, "run_times": {"this_property": ["r²SCAN relaxation in a fixed cell for the elastic constants, 4 runs (10 atoms, 6×6×6 k-mesh): from 19 s (7 steps) to 32 s (9 steps) on 16 vCPUs (AMD EPYC), summing to 95 s."]}}